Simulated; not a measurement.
{"formula": "Ni", "space_group": "Fm-3m", "property": "sound speeds, the Debye temperature, and rough estimates of the thermal conductivity", "method": {"name": "Christoffel's equation for sound, starting from the crystal as relaxed in optB88-vdW", "program": "VASP 6.6.1", "run_in": "optB88-vdW", "by_quantity": ["Debye temperature, longitudinal speed of sound, transverse speed of sound: optB88-vdW, from the elastic constants"], "in_general": "The elastic constants, from strained cells in the ground state's own method, give the speeds and the Debye temperature. Cahill's model gives the conductivity of a glass, and Slack's formula a rough one for the crystal, with no scattering calculated and the anharmonicity guessed from Poisson's ratio. In our test on 51 measured crystals, with r²SCAN's elastic constants, Slack's was typically off by a factor of 2.6, either way. The ground state's own program gives the stresses. Our own scripts fit the elastic constants to them, and apply the published formulas."}, "structure": {"cell": {"a": 3.512}, "sites": [["Ni", "4a", 0, 0, 0]], "relaxed_in": "optB88-vdW", "starting_structure": "a measured one from the Crystallography Open Database"}, "values": {"longitudinal_sound_speed_of_a_polycrystal_in_km/s": 6.01, "shear_sound_speed_of_a_polycrystal_in_km/s": 3.2, "Debye_mean_of_the_sound_speeds_in_km/s": 3.54, "highest_sound_speed_in_any_direction_in_km/s": 6.39, "lowest_sound_speed_in_any_direction_in_km/s": 2.56, "acoustic_impedance_of_a_polycrystal_in_MRayl": 54.1, "Debye_temperature_from_the_elastic_constants_in_K": 476, "least_lattice_thermal_conductivity_at_300_K_by_Cahill's_model_in_W/(m_K)": 1.19, "lattice_thermal_conductivity_at_300_K_by_Slack's_formula_in_W/(m_K)": null}, "notes_on_the_results": {"notes": ["Sound, from the elastic constants by VASP's optB88-vdW: in a polycrystal 6.01 km/s lengthwise and 3.20 in shear, from a bulk modulus of 202 GPa, a shear modulus of 92.0 GPa and a density of 9.00 g/cm³. Its acoustic impedance is 54.1 MRayl.", "The three waves' speeds in km/s are 5.58, 3.71 and 3.71 along a. Over all directions they range from 2.56 to 6.39.", "Debye temperature: 476 K, from a mean speed of 3.54 km/s, which is over the single crystal's directions and weights the slowest waves most.", "Cahill's model gives 1.19 W/(m K) at 300 K for the conductivity that its lattice would have as a glass, which is roughly the least that it could have.", "In optB88-vdW it is a metal, whose electrons carry and scatter heat, so Slack's estimate is left out."]}, "run_times": {"this_calculation": ["The learned potential PET-OMat, finite-difference Hessian to precondition DFT's relaxation, 3 runs (1 atom): 1 s each on 4 vCPUs (Intel Xeon), summing to 3 s.", "VASP, optB88-vdW relaxation in a fixed cell for the elastic constants, 3 runs (1 atom, 33×33×33 k-mesh, spin-polarised, 1 step): 44 s to 3.0 min each on 16 vCPUs (Intel Xeon), summing to 6.6 min.", "Together these used 1.8 vCPU-hours."]}}